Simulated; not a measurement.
{"formula": "Na2ZnSi2O6", "space_group": "C2/c", "property": "band gap", "method": {"name": "HSE06, without phonons or spin–orbit coupling, but for the values that name the coupling", "program": "dft"}, "notes": ["The remaining notes are on the crystal's structure and ground state.", "A real form can lie above another if it is made at high pressure or temperature. DFT can also misrank two forms, as r²SCAN puts rutile above anatase, and hcp Co above bcc."], "values": {"band_gap_eV": 5.53, "gap_type": "direct", "valence_top_at": "Γ", "conduction_bottom_at": "Γ", "least_direct_gap_eV": 5.53, "band_gap_with_spin_orbit_eV": 5.53}, "structure": {"cell": {"a": 6.135, "b": 9.523, "c": 9.905, "beta": 92.62}, "sites": [["Na", "8f", 0.0643, 0.3237, 0.1052], ["Zn", "4e", 0, 0.7297, 0.25], ["Si", "8f", 0.1523, 0.0145, 0.1384], ["O", "4a", 0, 0, 0], ["O", "4e", 0, 0.0922, 0.25], ["O", "8f", 0.151, 0.3791, 0.8911], ["O", "8f", 0.2282, 0.1378, 0.6925]], "relaxed_in": "r²SCAN", "starting_structure": "a calculated one from the Materials Project"}, "ground_state": {"method": "r²SCAN", "program": "dft", "energy_above_hull_meV_per_atom": 13, "band_gap_eV": 4.29, "magnetic_order": "none"}, "notes_on_the_results": {"notes": ["Spin–orbit coupling doesn't change the gap in r²SCAN on this structure, and so is taken not to change HSE06's.", "The remaining notes are on the crystal's structure and ground state.", "The crystal lies 13 meV per atom above another structure of this formula, a measured one (COD 1527135) in space group Fdd2."], "on_the_method": {"known_error": "In our tests on crystals other than halides to which it gave 4 to 6 eV, HSE06 missed 14 measured band gaps by 0.4 eV on average, nearly always too narrow, and 28 edges of absorption by as much, either way."}}, "run_times": {"this_property": ["HSE06 single point with band energies (22 atoms, 18 k-points, bands at 5 k-points): 19 s on 16 vCPUs (AMD EPYC).", "r²SCAN+SOC single point with band energies (22 atoms, 32 k-points, with a search for the band edges over many further k-points): 15 s on 16 vCPUs (AMD EPYC).", "Together these used 9.1 vCPU-minutes.", "Of these, the runs added for a study of the band edges with spin–orbit coupling (methods run: r²SCAN+SOC) used 4.0 vCPU-minutes.", "A calculation may also rest on runs that weren't added for it."]}}